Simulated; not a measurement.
{"formula": "MnPd7", "space_group": "Fm-3m", "property": "Bader charges", "method": {"name": "r²SCAN, with Bader's analysis of the density", "program": "our DFT code", "known_error": "In our tests on over 100 crystals, our DFT code's and VASP's mean charges of an element differed by 0.01 e in the median, and by about 0.3 e at most, in perchlorates, where our DFT code's match a calculation with all the electrons."}, "notes": ["Sites are numbered by element in the order of the structure's list, and are given only where an element's atoms differ by 0.05 e or more.", "A Bader charge is not an oxidation state: in a salt it's usually smaller, and in an alloy it also counts how the atoms share the space.", "Our own script averages the atoms' charges, and gives any maximum of the density on a bond between two like atoms of a non-metal or metalloid to those atoms.", "Electrons between the atoms, as in an electride, count as an atom's unless the density has a maximum there.", "The remaining notes are on the crystal's structure and ground state.", "r²SCAN can give a metal moments that are too large, or that the real one lacks, and can choose the wrong order."], "structure": {"cell": {"a": 7.816}, "sites": [["Mn", "4a", 0, 0, 0], ["Pd", "4b", 0.5, 0.5, 0.5], ["Pd", "24d", 0, 0.25, 0.25]], "relaxed_in": "r²SCAN", "starting_structure": "a calculated one from the Open Quantum Materials Database"}, "values": {"mean_charges_e": {"Mn": 0.99, "Pd": -0.14}, "charges_of_unlike_sites_e": {"Pd1": -0.01, "Pd2": -0.16}, "mean_basin_volumes_Å3": {"Mn": 10.8, "Pd": 15.5}}, "ground_state": {"method": "r²SCAN", "program": "our DFT code", "energy_above_hull_meV_per_atom": 0, "magnetic_order": "ferromagnetic"}, "run_times": {"this_property": ["Our DFT code, r²SCAN single point with Bader charges (8 atoms, 9×9×9 k-mesh, spin-polarised): 23 s on 4 vCPUs (AMD EPYC)."]}}